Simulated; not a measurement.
{"formula": "LiCeO2", "space_group": "P2_1/c", "property": "lattice thermal conductivity", "of": {"temperature_K": 300}, "method": {"name": "the phonons' Boltzmann equation with three-phonon, four-phonon and isotope scattering but none by spins, and wave-like tunnelling between branches, on forces from r²SCAN+U", "program": "The DFT code, phono3py 4.13 and FourPhonon 1.3, with our own scripts for the force constants"}, "notes": ["The crystal is taken as perfectly ordered, and any mixing of its elements on one kind of site, as in a solid solution, would usually lower the conductivity, and greatly if their masses differ widely.", "The conductivity is a mean over directions, for the perfect lattice as it is at 0 K, whether or not that survives to this temperature.", "The force constants were fitted to the forces in 86 randomly displaced supercells, with Born charges found by perturbation theory with PBEsol+U, on the crystal as relaxed in that, with a U of 4 eV on Ce.", "The forces are those of the ferromagnetic state that was calculated, at 0 K. Heat that the spins carry is left out, and so is their scattering of phonons. That scattering would lower the lattice's part, above all where the spins are disordered. In our test at 300 K, MnF₂, MnO and MnTe, and NiO and Fe₂O₃ with a U, came out at 0.7 to 1.4 times their measured conductivities, but Cr₂O₃ at 3.4 times.", "The strongest bonds set the cubic forces' share, which says little of a loosely held atom.", "The carriers' medians are weighted by the heat that each mode carries, and that of the free path needn't be the product of the other two. These medians follow whichever modes still carry the heat, so more scattering can raise them.", "Branches are counted from the lowest at each wavevector.", "The phonons' mesh has 567 wavevectors, and a listed mode's share of the heat is that of all its equivalent wavevectors together. The modes nearest Γ also stand for the longer waves that the mesh misses, so their shares, and those of the lowest frequencies, depend on the mesh.", "Tunnelling between branches is in the conductivity, and is left out of the shares of the heat and of the medians.", "The heat capacity and the diffusivity too are the vibrations' alone.", "Wavevectors q are in the reciprocal axes of the conventional cell.", "The remaining notes are on the crystal's structure and ground state.", "In our tests on UO₂, CeO₂ and CeF₃, the gap in r²SCAN+U was about 1 to 3 eV too narrow (against the measured gaps in Chen and Kaltsoyannis, J. Phys. Chem. C 126, 11426, 2022; Lukens et al., Chemical Science, 2023; and Itoh et al., Journal of Luminescence, 2009).", "r²SCAN+U can choose the wrong magnetic order, or give one to a crystal that really has none."], "caution": "Some of these results are doubtful; see the notes after them.", "values": {"conductivity_W_per_m_K": 2.7, "conductivity_by_axis_W_per_m_K": {"a": 3.2, "b": 2.3, "c": 2.6}, "isotopically_pure_conductivity_W_per_m_K": 2.7, "conductivity_in_100_nm_grains_W_per_m_K": 2.1, "conductivity_by_axis_within_one_100_nm_grain_W_per_m_K": {"a": 2.2, "b": 1.9, "c": 2.1}, "frequency_below_which_heat_is_carried_in_100_nm_grains_cm-1": {"50%": 63, "90%": 324}, "percent_of_heat_by_the_lowest_three_branches_in_100_nm_grains": 70, "lattice_thermal_diffusivity_mm2_per_s": 1.0, "isochoric_heat_capacity_MJ_per_m3_K": 2.67, "heat_carriers": {"median_free_path_nm": 22, "median_speed_km_per_s": 3.0, "median_lifetime_ps": 6.9, "percent_of_heat_capacity_that_carries_half_the_heat": 0.4}, "frequency_below_which_heat_is_carried_cm-1": {"50%": 54, "90%": 275}, "percent_of_heat_by_frequency_cm-1": {"0 to 50": 47, "50 to 100": 32, "100 to 150": 7, "150 to 200": 1, "200 to 250": 1, "250 to 300": 4, "300 to 350": 2, "350 to 400": 2, "over 400": 4}, "percent_of_heat_by_branch": {"1": 18, "2": 34, "3": 26, "4": 2, "5": 2, "6": 1, "7 to 48": 18}, "modes_that_carry_the_most_heat": [{"branch": 3, "at": "q = (1/9, 0, 0)", "equivalent_wavevectors": 2, "frequency_cm-1": 40, "speed_km_per_s": 6.0, "lifetime_ps": 27, "percent_of_heat": 5.4}, {"branch": 2, "at": "q = (1/9, 0, −1/9)", "equivalent_wavevectors": 2, "frequency_cm-1": 29, "speed_km_per_s": 3.9, "lifetime_ps": 51, "percent_of_heat": 4.3}, {"branch": 2, "at": "q = (0, 0, 1/9)", "equivalent_wavevectors": 2, "frequency_cm-1": 19, "speed_km_per_s": 3.7, "lifetime_ps": 53, "percent_of_heat": 4.0}, {"branch": 3, "at": "q = (0, 1/7, 0)", "equivalent_wavevectors": 2, "frequency_cm-1": 48, "speed_km_per_s": 6.0, "lifetime_ps": 14, "percent_of_heat": 3.6}, {"branch": 3, "at": "q = (0, 0, 1/9)", "equivalent_wavevectors": 2, "frequency_cm-1": 33, "speed_km_per_s": 5.1, "lifetime_ps": 18, "percent_of_heat": 2.6}, {"branch": 2, "at": "q = (1/9, 1/7, 0)", "equivalent_wavevectors": 4, "frequency_cm-1": 35, "speed_km_per_s": 3.3, "lifetime_ps": 22, "percent_of_heat": 2.6}, {"branch": 3, "at": "q = (1/9, 1/7, 0)", "equivalent_wavevectors": 4, "frequency_cm-1": 61, "speed_km_per_s": 5.7, "lifetime_ps": 7.2, "percent_of_heat": 2.5}, {"branch": 1, "at": "q = (1/9, 0, 0)", "equivalent_wavevectors": 2, "frequency_cm-1": 18, "speed_km_per_s": 3.0, "lifetime_ps": 48, "percent_of_heat": 2.4}], "heat_capacity_weighted_anharmonic_linewidth_percent_of_frequency": 6.6, "cubic_forces_at_classical_thermal_displacements_percent_of_harmonic": 15, "four_phonon_percent_of_heat_carrying_phonons_scattering": 10, "tunnelling_percent_of_conductivity": 21}, "structure": {"cell": {"a": 5.815, "b": 6.126, "c": 5.837, "beta": 102.11}, "sites": [["Li", "4e", 0.1671, 0.1404, 0.1897], ["Ce", "4e", 0.2969, 0.5714, 0.1942], ["O", "4e", 0.0725, 0.6316, 0.7996], ["O", "4e", 0.4095, 0.2409, 0.9853]], "relaxed_in": "r²SCAN+U (U = 1 eV on Ce)", "starting_structure": "a calculated one from the Materials Project"}, "ground_state": {"method": "r²SCAN+U", "program": "dft", "energy_above_hull_meV_per_atom": 12, "magnetic_order": "ferromagnetic", "kind_of_order_is_decided_in_this_method": false}, "notes_on_the_results": {"notes": ["The conductivity would be 9% higher without four-phonon scattering, and unchanged in the relaxation-time approximation.", "Our own correction for the longest sound waves, which phono3py's mesh samples poorly, gives 13% of the conductivity.", "The grains' walls are taken to scatter every phonon. The conductivity in grains includes 0.58 W/(m K) of tunnelling, which was calculated again with the walls' scattering added to the modes' widths. The values by axis within one grain include tunnelling.", "Tunnelling isn't calculated again for the mean values without four-phonon scattering and with one isotope of each element, but is held at 0.58 W/(m K).", "By the fitted force constants, the lowest optical mode at Γ is 101 cm⁻¹, moving the atoms mostly along a, with 97% of its kinetic energy on Ce; and the lowest mode of the waves that double the cell, at q = (1/2, 0, 0), is 64 cm⁻¹, moving the atoms mostly along c, with 86% of its kinetic energy on Ce and 10% on O. A mode can be low because its atoms are heavy, so these shares needn't show which atom is held most loosely.", "At 300 K its phonons are strongly damped. Heat then also shifts their frequencies, which is left out, and can change the value by a third or more.", "A separate calculation of its harmonic spectrum, by frozen waves, found no imaginary mode at its own wavevectors.", "The remaining notes are on the crystal's structure and ground state.", "The magnetic order is undecided, since the lowest states are too close to rank with confidence.", "The gap depends on the order: in r²SCAN+U and on the same k-points, another state, with opposed spins and no net moment, has a gap that is 0.12 eV wider."], "on_the_method": {"known_error": "In our test of r²SCAN near 300 K on 7 crystals with such strongly damped phonons, it was typically a factor of 1.4 from the measured value, and mostly too low. None of those was a metal or a magnet, or held hydrogen."}}, "run_times": {"this_property": ["Drawing of randomly displaced supercells: 2 s on 4 vCPUs (AMD EPYC).", "r²SCAN+U single point, 90 runs (spin-polarised): from 2.2 min (48 atoms, 9 k-points) to 24 min (80 atoms, 6 k-points) on 16 vCPUs (AMD EPYC), summing to 11 h.", "r²SCAN+U single point, with its SCF unconverged (80 atoms, 6 k-points, spin-polarised): 8.6 min on 16 vCPUs (AMD EPYC).", "PBEsol+U single point, 4 runs (16 atoms, spin-polarised): from 12 s (30 k-points, light settings) to 60 s (48 k-points) on 4 vCPUs (AMD EPYC), summing to 2.1 min.", "PBEsol+U single point (16 atoms, 200 k-points, spin-polarised): 35 s on 16 vCPUs (AMD EPYC).", "PBEsol+U search for the lowest filling of the orbitals, 2 runs (16 atoms, 12 k-points, spin-polarised, light settings): 9 to 24 s each on 4 vCPUs (AMD EPYC).", "PBEsol+U relaxation (16 atoms, 48 k-points, spin-polarised, 9 steps): 86 s on 16 vCPUs (AMD EPYC).", "PBEsol+U single point with band energies, 2 runs (16 atoms, 200 k-points, spin-polarised): 24 s (bands at 10 k-points) and 28 s (bands at 124 k-points) on 16 vCPUs (AMD EPYC).", "PBEsol+U DFPT permittivity and Born charges with their ground state (16 atoms, 90 k-points, spin-polarised): 5.0 min on 16 vCPUs (AMD EPYC).", "phono3py and FourPhonon, phonon Boltzmann transport with three-phonon scattering and randomly sampled four-phonon processes, after a fit of force constants to given forces (16 atoms, 567 three-phonon q-points): 8.7 min on 16 vCPUs (AMD EPYC).", "Together these used 176 vCPU-hours."]}}